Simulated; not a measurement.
{"material": "I4/mmm In(110) on P4₂/ncm AuI(001)", "family": "metals on semiconductors and insulators", "design": {"substrate": "AuI", "film": "In", "fit": 1}, "method": "One abrupt interface between two stoichiometric slabs in vacuum, at 0 K, with the film strained to the substrate. Indices are on the axes of each space group's standard setting. Each crystal was relaxed beforehand in r²SCAN+rVV10 in VASP. The learned potential PET-MAD ranked its faces and endings, and with D3 chose the arrangement, and but for magnetic metals and some other magnets set the film's thinning and inner displacements and each slab's far face, which DFT holds as they are. r²SCAN+rVV10 in our DFT code (PAW, 480 eV, dipole correction) relaxed up to 6 Å on each side of the interface, and the same atoms of each slab alone, for up to three pairs of endings. The values are those of the pair with the highest work of separation less the cost of its two cuts, which is the potential's less what the bare slabs gain in DFT. Band edges are those of the unstrained bulk crystals in HSE06, plus any spin–orbit shift from r²SCAN in VASP, lined up by the atoms' potentials in each slab's middle, and followed to the interface along any field there.", "check_against_measurements": {"summary": "The barriers were compared with published measurements on 249 pairs, whatever face was measured and with a pair's two barriers related by its measured gap, and were 0.45 eV off for electrons and 0.53 for holes (root mean square), with the largest misses on wide gaps. Their differences between two substrates under one metal beat predicting none, though for electrons only narrowly without the gaps of over 5 eV, but those between two metals on one substrate didn't: they were 0.44 eV off against 0.38, though 70% of those measured at 0.2 eV or more had the right sign. The works were compared with those of 62 pairs, mostly from liquid drops on ceramics or glass and then raised by 28% (the median by which the solid metals' calculated surface energies exceed their liquids' measured surface tensions), and were 0.76 J/m² too high on average, most of all on nitrides, SiC and diamond, and their differences were worse than predicting none (1.04 against 0.54 J/m²). The dipole is unchecked. Where two metals' barriers were calculated to differ by 0.65 eV or more, the measured difference was typically a third of that, so a ranking of metals is the calculation's, and may not hold in real contacts. The 25 electron barriers that were calculated at 0.6 eV or less, with 1.5 eV or more for holes, were 0.5 eV too low on average. About a fifth of the library was added after this comparison: most of its magnets, ordered alloys and semimetals, every crystal of over 24 atoms, and those with Pr, Nd or a noble gas. Eleven electron barriers with those metals, seven of them Cr's, were then 0.77 eV off, or 0.43 without Cr on BN, which was 2.2 eV too low. Three more were stopped unfinished.", "properties": {"electron barrier": {"bar": "missed, with an error in a change of substrate of 0.63 eV, against a bar of 0.40 and 1.31 for predicting no change", "least_change_taken_as_resolved": "0.65 eV"}, "hole barrier": {"bar": "missed, with an error in a change of substrate of 0.80 eV, against a bar of 0.40 and 1.71 for predicting no change", "least_change_taken_as_resolved": "0.8 eV"}}, "failed": {"a barrier's change between two metals on one substrate": "an error of 0.44 eV, against a bar of 0.40 and 0.38 for predicting no change", "work of separation": "an error in a change of 1.04 J/m², against a bar of 0.45 and 0.54 for predicting no change"}}, "warnings": ["Nothing tests how far the two crystals would react in time, or whether this interface could be grown. Other faces, endings or oxygen contents can give very different values."], "caution": "Some of these results are doubtful; see the notes after them.", "substrate": {"formula": "AuI", "space_group": "P4_2/ncm", "face": "(001)", "cells_in_the_ending": 1, "outer_planes_before_relaxing": "I, Au₂ at 2.1 Å", "on_the_relaxed_bare_face": "each element's outermost atom lies at a depth of 0.0 Å for I and 2.2 Å for Au", "hse06_gap_eV": 2.1, "r2scan_rvv10_gap_without_spin_orbit_coupling_eV": 1.67, "spin_orbit_coupling_included": true, "bare_ionisation_energy_eV": 5.13, "bare_electron_affinity_eV": 3.03}, "film": {"formula": "In", "space_group": "I4/mmm", "face": "(110)", "cells_in_the_ending": 1, "outer_planes_before_relaxing": "In, In at 2.3 Å", "note": "The lattice lengths are the unstrained crystal's, and the bare levels the strained film's.", "bare_work_function_eV": 4.11}, "fit": "8 cells of In(110) on 5 of AuI(001), with [001] along [120], in 91.5 Å² and 100 atoms; the film is strained by +2.3% and +1.3% in the plane and −3.0% along its normal", "values": {"electron_barrier_eV": 1.02, "hole_barrier_eV": 1.08, "work_of_separation_J_per_m2": 0.28, "shortest_distance_across_A": 3.54, "interface_dipole_eV": 0.05}, "standard_errors": {}, "definitions": {"electron_barrier_eV": "The substrate's conduction edge less the Fermi level.", "hole_barrier_eV": "The Fermi level less the substrate's valence edge.", "work_of_separation_J_per_m2": "The energy to part the interface into two relaxed slabs, with the film still strained.", "shortest_distance_across_A": "The shortest distance between an atom of the substrate and one of the film.", "interface_dipole_eV": "How far joining raises the film's levels against the substrate's, from where a common vacuum level puts them."}, "search": ["the learned potential PET-MAD, with D3's dispersion, relaxed 32 placings, and has a work of separation of 0.31 J/m² for this one", "AuI ends, before relaxing and in one cell of its face, in I, Au₂ at 2.1 Å"], "other_endings": [], "bonding": "shortest distance across 3.54 Å (In–I, the film's atom first); contacts within 1.17 times their covalent radii and 0.7 Å of both atoms' shortest: none", "structure": {"cell_A": [[4.278, 8.555, 0.0], [-8.555, 4.278, 0.0], [0.0, 0.0, 44.8]], "symbols": "I Au Au I I Au Au I I Au Au I I Au Au I I Au Au I I Au Au I I Au Au I I Au Au I I Au Au I I Au Au I I Au Au I I Au Au I I Au Au I I Au Au I I Au Au I In In In In In In In In In In In In In In In In In In In In In In In In In In In In In In In In In In In In In In In In", "substrate_atoms": 60, "positions_from_the_learned_potential_A": [[-4.28, 6.42, 7.12], [-3.21, 5.35, 9.29], [-1.07, 7.49, 9.29], [-2.14, 4.28, 11.45], [-4.28, 6.42, 14.16], [-1.07, 5.35, 16.3], [-3.21, 7.49, 16.3], [-2.14, 4.28, 18.45], [-4.28, 6.41, 21.21], [-3.19, 5.31, 23.35], [-1.07, 7.48, 23.28], [-2.15, 4.17, 25.53], [-4.28, 10.7, 7.12], [-3.21, 9.63, 9.29], [-5.34, 3.21, 9.29], [-2.14, 8.56, 11.45], [-4.28, 10.69, 14.16], [-1.07, 9.62, 16.3], [-3.21, 11.76, 16.3], [-2.14, 8.56, 18.45], [-4.26, 10.65, 21.13], [-3.19, 9.59, 23.31], [-5.38, 3.22, 23.31], [-2.1, 8.54, 25.51], [0.0, 2.14, 7.12], [-7.49, 5.35, 9.29], [-5.34, 7.49, 9.29], [-6.42, 4.28, 11.45], [-0.0, 2.14, 14.16], [-5.35, 5.35, 16.3], [1.07, 3.21, 16.3], [-6.42, 4.28, 18.45], [-0.0, 2.13, 21.12], [-7.49, 5.33, 23.28], [-5.37, 7.49, 23.35], [-6.49, 4.26, 25.51], [0.0, 6.42, 7.12], [1.07, 5.35, 9.29], [3.21, 7.49, 9.29], [2.14, 4.28, 11.45], [-0.0, 6.42, 14.16], [-5.35, 9.62, 16.3], [1.07, 7.49, 16.3], [2.14, 4.28, 18.45], [-0.0, 6.4, 21.12], [1.06, 5.33, 23.29], [3.21, 7.46, 23.27], [2.12, 4.33, 25.53], [-4.28, 2.14, 7.12], [1.07, 9.63, 9.29], [-1.07, 3.21, 9.29], [2.14, 8.56, 11.45], [0.0, 10.69, 14.16], [-1.07, 1.07, 16.3], [-3.21, 3.21, 16.3], [2.14, 8.56, 18.45], [-4.3, 2.18, 21.14], [1.06, 9.62, 23.26], [-1.08, 3.2, 23.29], [2.12, 8.53, 25.44], [-0.08, 9.56, 37.68], [2.06, 8.49, 35.39], [-0.08, 9.56, 33.12], [2.07, 8.47, 30.91], [0.22, 9.79, 28.48], [-2.22, 5.29, 37.68], [-0.08, 4.21, 35.39], [-2.22, 5.29, 33.12], [-0.1, 4.23, 30.61], [-2.22, 5.73, 28.6], [0.99, 6.35, 37.68], [-5.43, 9.56, 35.39], [0.99, 6.36, 33.12], [-5.73, 9.5, 30.83], [0.76, 6.67, 28.44], [-4.36, 11.7, 37.68], [-2.22, 10.63, 35.39], [-4.36, 11.7, 33.12], [-2.25, 10.61, 30.62], [-4.67, 11.47, 28.47], [-1.15, 2.08, 37.68], [-7.57, 5.28, 35.39], [-1.15, 2.08, 33.12], [-7.52, 5.0, 30.84], [-0.93, 1.78, 28.47], [-6.5, 7.42, 37.68], [-4.36, 6.35, 35.39], [-6.5, 7.43, 33.12], [-4.36, 6.36, 31.01], [-6.51, 6.98, 28.59], [-3.29, 8.49, 37.68], [-1.15, 7.42, 35.39], [-3.29, 8.49, 33.12], [-1.18, 7.69, 30.85], [-3.73, 8.49, 28.57], [-5.43, 4.22, 37.68], [-3.29, 3.14, 35.39], [-5.43, 4.22, 33.12], [-3.02, 3.17, 30.87], [-4.99, 4.2, 28.61]], "relaxed_positions_A": [[-4.28, 6.42, 7.12], [-3.21, 5.35, 9.29], [-1.07, 7.49, 9.29], [-2.14, 4.28, 11.45], [-4.28, 6.42, 14.16], [-1.07, 5.35, 16.3], [-3.21, 7.49, 16.3], [-2.14, 4.28, 18.45], [-4.28, 6.41, 21.21], [-3.18, 5.31, 23.33], [-1.08, 7.5, 23.28], [-2.14, 4.2, 25.5], [-4.28, 10.7, 7.12], [-3.21, 9.63, 9.29], [-5.34, 3.21, 9.29], [-2.14, 8.56, 11.45], [-4.28, 10.69, 14.16], [-1.07, 9.62, 16.3], [-3.21, 11.76, 16.3], [-2.14, 8.56, 18.45], [-4.26, 10.65, 21.12], [-3.19, 9.59, 23.28], [-5.39, 3.22, 23.28], [-2.14, 8.53, 25.47], [0.0, 2.14, 7.12], [-7.49, 5.35, 9.29], [-5.34, 7.49, 9.29], [-6.42, 4.28, 11.45], [0.0, 2.14, 14.16], [-5.35, 5.35, 16.3], [1.07, 3.21, 16.3], [-6.42, 4.28, 18.45], [-0.0, 2.13, 21.13], [-7.5, 5.31, 23.28], [-5.39, 7.5, 23.33], [-6.44, 4.27, 25.47], [0.0, 6.42, 7.12], [1.07, 5.35, 9.29], [3.21, 7.49, 9.29], [2.14, 4.28, 11.45], [0.0, 6.42, 14.16], [-5.35, 9.62, 16.3], [1.07, 7.49, 16.3], [2.14, 4.28, 18.45], [-0.01, 6.41, 21.13], [1.06, 5.32, 23.27], [3.19, 7.47, 23.24], [2.11, 4.32, 25.49], [-4.28, 2.14, 7.12], [1.07, 9.63, 9.29], [-1.07, 3.21, 9.29], [2.14, 8.56, 11.45], [0.0, 10.69, 14.16], [-1.07, 1.07, 16.3], [-3.21, 3.21, 16.3], [2.14, 8.56, 18.45], [-4.3, 2.17, 21.13], [1.07, 9.62, 23.24], [-1.08, 3.21, 23.28], [2.13, 8.54, 25.39], [-0.06, 9.57, 37.64], [2.08, 8.49, 35.35], [-0.06, 9.57, 33.09], [2.07, 8.48, 30.93], [0.17, 9.78, 28.53], [-2.19, 5.29, 37.64], [-0.06, 4.22, 35.35], [-2.2, 5.29, 33.09], [-0.09, 4.22, 30.67], [-2.23, 5.73, 28.69], [1.01, 6.36, 37.64], [-5.4, 9.56, 35.35], [1.01, 6.36, 33.09], [-5.66, 9.55, 30.9], [0.78, 6.64, 28.47], [-4.33, 11.71, 37.64], [-2.19, 10.63, 35.35], [-4.33, 11.71, 33.09], [-2.24, 10.61, 30.69], [-4.61, 11.49, 28.51], [-1.12, 2.08, 37.64], [-7.54, 5.28, 35.35], [-1.13, 2.08, 33.09], [-7.56, 5.07, 30.91], [-0.96, 1.8, 28.5], [-6.47, 7.43, 37.64], [-4.33, 6.35, 35.35], [-6.47, 7.43, 33.09], [-4.35, 6.36, 31.08], [-6.5, 6.98, 28.67], [-3.26, 8.5, 37.64], [-1.12, 7.42, 35.35], [-3.26, 8.5, 33.09], [-1.14, 7.63, 30.91], [-3.74, 8.49, 28.67], [-5.4, 4.22, 37.64], [-3.26, 3.15, 35.35], [-5.4, 4.22, 33.09], [-3.08, 3.14, 30.94], [-4.98, 4.21, 28.71]], "largest_force_eV_per_A": 0.027}, "notes_on_the_results": {"known_limit": "Against measurements of liquid metals on crystals with a gap, this method's works of separation did worse than predicting no change. They are those of ideal, clean faces, and can be many times the measured ones, above all on diamond, SiC and nitrides. ", "warnings": ["The calculated cell of In differs in shape from its measured one by over 5%, so the fit and the strains may not be the real crystal's."]}, "run_times": ["structure search with the learned potential PET-MAD and D3 (100 atoms): 121 s on 16 vCPUs (AMD EPYC).", "r²SCAN+rVV10 potentials and edges of a bulk crystal in our DFT code (8 atoms): 5 s on 16 vCPUs (AMD EPYC).", "HSE06 band edges of a bulk crystal in our DFT code (8 atoms): 18 s on 16 vCPUs (AMD EPYC).", "r²SCAN+rVV10 relaxation of a slab in our DFT code, 3 runs (40 to 100 atoms): 38 to 322 s each on 16 vCPUs (Intel Xeon).", "r²SCAN+rVV10 single point of a slab in our DFT code, 3 runs (40 to 100 atoms): 71 to 291 s each on 16 vCPUs (Intel Xeon)."]}